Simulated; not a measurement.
{"material": "Ca₂In on β-Ga₂O₃(001)", "family": "contacts to zinc oxide and gallium oxide", "design": {"semiconductor": "beta-Ga2O3", "face": "(001)", "contact": "Ca2In"}, "name": "Ca₂In on β-Ga₂O₃(001)", "semiconductor": "beta-Ga2O3", "semiconductor_face": "(001)", "contact": "Ca2In", "contact_structure": "relaxed from COD 7222694", "contact_space_group": "Pnma", "spin": "none, so any magnetic order is left out", "terminating_element": null, "segregated_element": null, "method": "Periodic cells of alternating semiconductor and contact, each with two interfaces and its own orientation of the contact, which takes the strain. The learned potential PET-MAD chose each cell's endings and arrangement. The DFT code then relaxed all but the semiconductor's middle in r²SCAN (PAW, 480 eV). A barrier joins r²SCAN's Fermi level to the bulk's HSE06 band edges through the electrostatic potential in that middle. It and the interface energy are means of the cell's two interfaces. The interface energy is against the bulk semiconductor and the strained contact, whose strain energy is the learned potential's, at the chemical potentials given, which are in the middle of any range that is left free, and against the pure element for any added atoms. That with no reservoir has each cell at the potentials that favour it least, of those that the two crystals allow. A relaxation has settled once its forces are under 0.12 eV/Å and the next step promises under 0.03 eV, or once they are under 0.35 eV/Å and two steps have gained under 0.03 eV.", "check_against_measurements": {"summary": "This method failed its comparison with measurements on such contacts. Against published electron barriers of 28 contacts on ZnO and β-Ga₂O₃, it was 0.57 eV off (root mean square), and 0.28 eV too low on average. The difference between two contacts was 0.75 eV off, which is worse than the 0.25 eV of predicting none, as it makes barriers vary with the metal far more than measured ones do. Compounds and interface energies are unchecked. That comparison came before the search was made to favour stoichiometric faces, and a rerun of most of its cases was still worse than predicting none. The calculated gaps of ZnO and β-Ga₂O₃ are only 2.50 and 4.19 eV, against a measured 3.35 (as quoted in Allen's thesis, University of Canterbury, 2008) and 4.88 (as quoted by Mock et al., Physical Review B 96, 245205, 2017), so hole barriers are probably too low. So these values are this method's, and aren't known to be a real contact's.", "properties": {}}, "notes": ["every interface is clean and at 0 K; the search lets the outer 3 to 4 Å of each crystal mix, which for a reactive metal can take up most or all of the contact, as that may be only 11 Å thick", "the search is short and can miss the lowest arrangement, and the barriers have no image lowering or band bending", "the k-mesh is shifted to leave out the zone's centre, so states at a band's very edge aren't sampled; a negative barrier means that the Fermi level lies in the band, and its size is rough", "in choosing the cells, any more or less O than a stoichiometric face has was priced at whichever end of the semiconductor's range of chemical potentials favours it least"], "caution": "Some of these results are doubtful; see the notes after them.", "electron_barrier_eV": -0.31, "hole_barrier_eV": 4.49, "hse06_band_gap_eV": 4.19, "interface_energy_J_per_m2": -3.22, "interface_energy_with_no_reservoir_J_per_m2": -1.23, "values_are": "means over the cells", "cells_without_a_result": 0, "barrier_standard_error_eV": 0.44, "barrier_standard_error_is": "from the difference between a cell's two interfaces", "chemical_potentials_against_the_elements_eV": {"Ga": -2.61, "O": -1.74, "Ca": -0.35, "In": -0.7}, "cells": [{"contact_face": "(010)", "contact_strains_percent": [6.1, -2.1], "area_angstrom2": 74.5, "formula": "Ca24Ga64In8O105", "electron_barrier_eV": -0.31, "hole_barrier_eV": 4.49, "interface_energy_J_per_m2": -3.22, "rough_electron_barriers_at_the_semiconductors_upper_and_lower_faces_from_the_field_in_its_middle_eV": [-0.75, 0.13], "k_mesh": [4, 4, 1], "largest_force_eV_per_angstrom": 0.06, "relaxation_settled": true, "thickest_mixed_layer_angstrom": 2.0, "contact_atoms": 32, "contact_atoms_over_3.6_angstrom_from_the_semiconductors": 16, "structure_from_the_learned_potential": {"lattice_angstrom": [[4.557, 6.128, 0.0], [-7.596, 6.128, 0.0], [-0.942, -2.965, 36.517]], "species": ["In", "Ca", "In", "Ca", "Ca", "Ca", "Ca", "Ca", "Ca", "Ca", "O", "O", "O", "O", "O", "O", "O", "O", "Ga", "Ga", "Ga", "Ga", "O", "O", "O", "O", "Ga", "Ga", "Ga", "Ga", "O", "O", "O", "O", "O", "O", "O", "O", "Ga", "Ga", "Ga", "Ga", "O", "O", "O", "O", "Ga", "Ga", "Ga", "Ga", "O", "O", "O", "O", "O", "O", "O", "O", "Ga", "Ga", "Ga", "Ga", "O", "O", "O", "O", "Ga", "Ga", "Ga", "Ga", "O", "O", "O", "O", "O", "O", "O", "O", "Ga", "Ga", "Ga", "Ga", "O", "O", "O", "O", "Ga", "Ga", "Ga", "Ga", "O", "O", "O", "O", "O", "O", "O", "O", "Ga", "Ga", "Ga", "Ga", "O", "O", "O", "O", "Ga", "Ga", "Ga", "Ga", "O", "O", "O", "O", "O", "O", "O", "O", "Ga", "Ga", "Ga", "Ga", "O", "O", "O", "O", "Ga", "Ga", "Ga", "Ga", "O", "O", "O", "O", "O", "O", "O", "O", "Ga", "Ga", "Ga", "Ga", "O", "O", "O", "O", "Ga", "Ga", "Ga", "Ga", "O", "O", "O", "O", "O", "O", "O", "O", "Ga", "Ga", "Ga", "Ga", "Ga", "O", "O", "O", "O", "Ga", "Ga", "Ga", "O", "O", "O", "O", "Ca", "O", "O", "O", "Ca", "Ca", "Ca", "Ca", "Ca", "O", "O", "Ca", "Ca", "In", "In", "In", "In", "Ca", "Ca", "Ca", "Ca", "Ca", "In", "Ca", "Ca", "In", "Ca"], "cartesian_positions_angstrom": [[2.121, 5.512, -15.206], [-0.099, 1.709, -15.096], [-1.823, 6.963, -15.046], [-1.585, 10.056, -13.904], [0.068, 4.773, -12.783], [-3.216, 4.973, -12.667], [3.406, 5.059, -12.402], [1.697, 7.85, -12.226], [-4.968, 7.832, -12.2], [-1.537, 7.673, -12.025], [-0.048, 9.483, -12.062], [-2.965, 9.441, -12.01], [-1.625, 3.624, -11.947], [1.703, 3.723, -11.815], [0.014, 6.352, -10.909], [-3.048, 6.344, -10.856], [-6.032, 6.31, -10.822], [2.981, 6.428, -10.782], [-0.014, 9.51, -10.162], [-1.488, 3.337, -10.114], [-3.025, 9.441, -10.104], [1.515, 3.369, -10.024], [1.505, 8.486, -9.925], [0.015, 2.362, -9.836], [-4.558, 8.44, -9.894], [-1.496, 8.448, -9.836], [0.033, 0.456, -9.641], [1.511, 6.564, -9.502], [-4.576, 6.519, -9.527], [-1.521, 6.515, -9.455], [-3.051, 10.845, -8.936], [-4.543, 4.684, -8.884], [-1.509, 4.686, -8.871], [1.497, 4.725, -8.821], [-0.008, 6.741, -8.154], [3.036, 6.754, -8.139], [-3.039, 6.719, -8.138], [-6.067, 6.73, -8.137], [-1.528, 11.001, -7.403], [3.039, 4.893, -7.403], [-3.041, 4.84, -7.384], [0.011, 4.856, -7.359], [-4.562, 9.081, -7.204], [-1.531, 9.077, -7.185], [-3.034, 2.928, -7.193], [0.005, 2.949, -7.144], [-1.512, 1.944, -6.803], [-0.008, 8.096, -6.81], [-3.05, 8.088, -6.812], [-6.073, 8.076, -6.808], [-3.04, 11.332, -6.287], [-4.558, 5.199, -6.285], [1.526, 5.229, -6.266], [-1.523, 5.211, -6.28], [-0.004, 7.619, -5.062], [-1.52, 1.485, -5.048], [-3.041, 7.614, -5.063], [-6.072, 7.61, -5.055], [-3.038, 10.878, -4.484], [-4.557, 4.751, -4.484], [1.519, 4.751, -4.484], [-1.519, 4.751, -4.484], [0.0, 3.757, -4.196], [-4.557, 9.885, -4.196], [-3.038, 3.757, -4.196], [-1.519, 9.885, -4.196], [0.0, 1.848, -3.866], [-4.557, 7.976, -3.866], [1.519, 7.976, -3.866], [-1.519, 7.976, -3.866], [-3.038, 12.213, -3.178], [-4.557, 6.085, -3.178], [1.519, 6.085, -3.178], [-1.519, 6.085, -3.178], [0.0, 8.141, -2.462], [-1.519, 2.013, -2.462], [-3.038, 8.141, -2.462], [-6.076, 8.141, -2.462], [0.0, 6.251, -1.775], [3.038, 6.251, -1.775], [-3.038, 6.251, -1.775], [-6.076, 6.251, -1.775], [0.0, 4.341, -1.445], [3.038, 4.341, -1.445], [-3.038, 4.341, -1.445], [-1.519, 10.469, -1.445], [0.0, 9.476, -1.156], [-1.519, 3.348, -1.156], [-3.038, 9.476, -1.156], [1.519, 3.348, -1.156], [0.0, 0.476, -0.616], [-4.557, 6.604, -0.616], [1.519, 6.604, -0.616], [-1.519, 6.604, -0.616], [0.0, 9.008, 0.616], [-1.519, 2.88, 0.616], [-3.038, 9.008, 0.616], [1.519, 2.88, 0.616], [0.0, 0.008, 1.156], [-4.557, 6.136, 1.156], [1.519, 6.136, 1.156], [-1.519, 6.136, 1.156], [0.0, 5.143, 1.445], [3.038, 5.143, 1.445], [-3.038, 5.143, 1.445], [-6.076, 5.143, 1.445], [0.0, 3.233, 1.775], [-4.557, 9.361, 1.775], [-3.038, 3.233, 1.775], [-1.519, 9.361, 1.775], [0.0, 1.343, 2.462], [-4.557, 7.471, 2.462], [1.519, 7.471, 2.462], [-1.519, 7.471, 2.462], [0.0, 9.527, 3.178], [-1.519, 3.399, 3.178], [-3.038, 9.527, 3.178], [1.519, 3.399, 3.178], [0.0, 7.636, 3.866], [-1.519, 1.509, 3.866], [-3.038, 7.636, 3.866], [-6.076, 7.636, 3.866], [0.0, 5.727, 4.196], [3.038, 5.727, 4.196], [-3.038, 5.727, 4.196], [-6.076, 5.727, 4.196], [-4.557, 4.734, 4.484], [-1.519, 4.734, 4.484], [-3.038, 10.861, 4.484], [1.519, 4.734, 4.484], [0.029, 1.856, 5.1], [-4.553, 8.118, 4.969], [1.517, 8.005, 5.06], [-1.553, 7.957, 5.103], [-4.559, 4.278, 6.282], [-1.539, 4.314, 6.308], [-3.044, 10.433, 6.317], [1.558, 4.267, 6.317], [-4.56, 7.745, 6.666], [1.507, 7.521, 6.8], [-1.547, 7.48, 6.853], [0.032, 1.461, 6.871], [-0.008, 6.516, 7.188], [3.065, 6.606, 7.217], [-5.966, 6.624, 7.281], [-3.174, 6.587, 7.305], [-1.501, 10.708, 7.414], [3.055, 4.722, 7.454], [-3.054, 4.53, 7.447], [-0.004, 4.615, 7.429], [-1.531, 8.848, 8.149], [-3.085, 2.692, 8.153], [0.023, 2.793, 8.206], [-4.514, 8.778, 8.259], [-3.008, 10.972, 8.889], [1.615, 4.847, 8.888], [-4.599, 4.835, 8.879], [-1.567, 4.776, 8.917], [-4.509, 6.684, 8.981], [-0.027, 8.902, 9.507], [-2.986, 9.161, 9.652], [1.532, 3.076, 9.656], [-1.48, 2.956, 9.709], [-0.069, 7.034, 9.916], [-5.965, 7.251, 9.999], [3.134, 7.159, 10.038], [-3.102, 7.166, 10.078], [-7.464, 6.162, 10.195], [1.547, 6.204, 10.148], [-1.602, 6.053, 10.267], [-1.481, 9.265, 10.794], [-3.114, 3.206, 10.733], [-4.495, 9.391, 10.946], [0.073, 3.288, 10.886], [-4.681, 4.803, 11.62], [-7.027, 5.76, 11.972], [1.492, 5.978, 11.974], [-1.849, 5.803, 12.092], [-6.113, 7.884, 12.319], [-2.784, 7.92, 12.353], [3.228, 4.873, 12.635], [1.459, 8.164, 12.635], [-0.09, 4.63, 12.767], [-4.469, 6.569, 13.164], [-4.444, 3.636, 13.645], [-6.081, 5.468, 14.412], [-2.895, 5.236, 14.256], [-0.911, 2.358, 15.063], [-5.642, 9.534, 15.15], [-5.544, 4.848, 17.378], [-0.149, 5.393, 16.301], [0.87, 2.166, 17.919], [3.147, 5.575, 17.309], [-4.365, 2.427, 15.579], [-3.281, 7.925, 16.758], [-5.318, 5.812, 20.316], [-1.7, 1.585, 20.119], [0.185, 5.19, 20.118], [-0.52, 8.538, 19.53], [-3.678, 8.461, 19.797], [-2.497, 4.318, 18.104]]}, "structure_relaxed_in_r2scan": {"lattice_angstrom": [[4.557, 6.128, 0.0], [-7.596, 6.128, 0.0], [-0.811, -2.76, 36.514]], "species": ["In", "Ca", "In", "Ca", "Ca", "Ca", "Ca", "Ca", "Ca", "Ca", "O", "O", "O", "O", "O", "O", "O", "O", "Ga", "Ga", "Ga", "Ga", "O", "O", "O", "O", "Ga", "Ga", "Ga", "Ga", "O", "O", "O", "O", "O", "O", "O", "O", "Ga", "Ga", "Ga", "Ga", "O", "O", "O", "O", "Ga", "Ga", "Ga", "Ga", "O", "O", "O", "O", "O", "O", "O", "O", "Ga", "Ga", "Ga", "Ga", "O", "O", "O", "O", "Ga", "Ga", "Ga", "Ga", "O", "O", "O", "O", "O", "O", "O", "O", "Ga", "Ga", "Ga", "Ga", "O", "O", "O", "O", "Ga", "Ga", "Ga", "Ga", "O", "O", "O", "O", "O", "O", "O", "O", "Ga", "Ga", "Ga", "Ga", "O", "O", "O", "O", "Ga", "Ga", "Ga", "Ga", "O", "O", "O", "O", "O", "O", "O", "O", "Ga", "Ga", "Ga", "Ga", "O", "O", "O", "O", "Ga", "Ga", "Ga", "Ga", "O", "O", "O", "O", "O", "O", "O", "O", "Ga", "Ga", "Ga", "Ga", "O", "O", "O", "O", "Ga", "Ga", "Ga", "Ga", "O", "O", "O", "O", "O", "O", "O", "O", "Ga", "Ga", "Ga", "Ga", "Ga", "O", "O", "O", "O", "Ga", "Ga", "Ga", "O", "O", "O", "O", "Ca", "O", "O", "O", "Ca", "Ca", "Ca", "Ca", "Ca", "O", "O", "Ca", "Ca", "In", "In", "In", "In", "Ca", "Ca", "Ca", "Ca", "Ca", "In", "Ca", "Ca", "In", "Ca"], "cartesian_positions_angstrom": [[2.328, 5.099, -15.361], [-0.037, 1.286, -15.625], [-1.788, 6.739, -15.002], [-1.585, 9.895, -13.991], [0.076, 4.404, -13.15], [-3.267, 4.997, -12.691], [3.475, 5.131, -12.436], [1.767, 7.902, -12.287], [-5.088, 7.893, -12.254], [-1.5, 7.604, -12.024], [-0.045, 9.467, -12.043], [-2.98, 9.425, -12.018], [-1.639, 3.712, -11.906], [1.713, 3.839, -11.796], [-0.005, 6.396, -10.76], [-3.044, 6.336, -10.801], [-6.046, 6.341, -10.788], [2.986, 6.452, -10.762], [-0.02, 9.5, -10.162], [-1.488, 3.396, -10.113], [-3.041, 9.448, -10.14], [1.512, 3.431, -10.039], [1.523, 8.518, -9.906], [0.018, 2.409, -9.822], [-4.582, 8.468, -9.886], [-1.519, 8.468, -9.818], [0.025, 0.49, -9.644], [1.5, 6.596, -9.516], [-4.573, 6.541, -9.552], [-1.505, 6.535, -9.446], [-3.063, 10.848, -8.922], [-4.553, 4.689, -8.867], [-1.511, 4.703, -8.809], [1.51, 4.752, -8.782], [-0.009, 6.763, -8.083], [3.041, 6.768, -8.119], [-3.043, 6.742, -8.115], [-6.074, 6.742, -8.114], [-1.531, 11.016, -7.43], [3.042, 4.908, -7.418], [-3.043, 4.868, -7.396], [0.011, 4.884, -7.362], [-4.563, 9.099, -7.141], [-1.532, 9.101, -7.126], [-3.034, 2.96, -7.125], [0.007, 2.971, -7.088], [-1.512, 1.962, -6.809], [-0.007, 8.12, -6.796], [-3.049, 8.102, -6.812], [-6.074, 8.085, -6.812], [-3.039, 11.338, -6.272], [-4.564, 5.202, -6.27], [1.531, 5.241, -6.244], [-1.525, 5.226, -6.253], [-0.003, 7.636, -5.033], [-1.519, 1.504, -5.034], [-3.04, 7.632, -5.041], [-6.073, 7.626, -5.036], [-3.038, 10.878, -4.484], [-4.557, 4.751, -4.484], [1.519, 4.751, -4.484], [-1.519, 4.751, -4.484], [0.0, 3.757, -4.196], [-4.557, 9.885, -4.196], [-3.038, 3.757, -4.196], [-1.519, 9.885, -4.196], [0.0, 1.848, -3.866], [-4.557, 7.976, -3.866], [1.519, 7.976, -3.866], [-1.519, 7.976, -3.866], [-3.038, 12.213, -3.178], [-4.557, 6.085, -3.178], [1.519, 6.085, -3.178], [-1.519, 6.085, -3.178], [0.0, 8.141, -2.462], [-1.519, 2.013, -2.462], [-3.038, 8.141, -2.462], [-6.076, 8.141, -2.462], [0.0, 6.251, -1.775], [3.038, 6.251, -1.775], [-3.038, 6.251, -1.775], [-6.076, 6.251, -1.775], [0.0, 4.341, -1.445], [3.038, 4.341, -1.445], [-3.038, 4.341, -1.445], [-1.519, 10.469, -1.445], [0.0, 9.476, -1.156], [-1.519, 3.348, -1.156], [-3.038, 9.476, -1.156], [1.519, 3.348, -1.156], [0.0, 0.476, -0.616], [-4.557, 6.604, -0.616], [1.519, 6.604, -0.616], [-1.519, 6.604, -0.616], [0.0, 9.008, 0.616], [-1.519, 2.88, 0.616], [-3.038, 9.008, 0.616], [1.519, 2.88, 0.616], [0.0, 0.008, 1.156], [-4.557, 6.136, 1.156], [1.519, 6.136, 1.156], [-1.519, 6.136, 1.156], [0.0, 5.143, 1.445], [3.038, 5.143, 1.445], [-3.038, 5.143, 1.445], [-6.076, 5.143, 1.445], [0.0, 3.233, 1.775], [-4.557, 9.361, 1.775], [-3.038, 3.233, 1.775], [-1.519, 9.361, 1.775], [0.0, 1.343, 2.462], [-4.557, 7.471, 2.462], [1.519, 7.471, 2.462], [-1.519, 7.471, 2.462], [0.0, 9.527, 3.178], [-1.519, 3.399, 3.178], [-3.038, 9.527, 3.178], [1.519, 3.399, 3.178], [0.0, 7.636, 3.866], [-1.519, 1.509, 3.866], [-3.038, 7.636, 3.866], [-6.076, 7.636, 3.866], [0.0, 5.727, 4.196], [3.038, 5.727, 4.196], [-3.038, 5.727, 4.196], [-6.076, 5.727, 4.196], [-4.557, 4.734, 4.484], [-1.519, 4.734, 4.484], [-3.038, 10.861, 4.484], [1.519, 4.734, 4.484], [0.021, 1.846, 5.068], [-4.554, 8.08, 4.95], [1.517, 7.987, 5.037], [-1.544, 7.949, 5.073], [-4.556, 4.276, 6.266], [-1.533, 4.311, 6.292], [-3.043, 10.429, 6.3], [1.554, 4.274, 6.3], [-4.564, 7.762, 6.682], [1.505, 7.534, 6.809], [-1.549, 7.504, 6.859], [0.032, 1.479, 6.875], [-0.012, 6.523, 7.155], [3.064, 6.608, 7.17], [-5.974, 6.629, 7.265], [-3.168, 6.596, 7.299], [-1.502, 10.711, 7.418], [3.056, 4.728, 7.454], [-3.046, 4.535, 7.447], [-0.003, 4.62, 7.443], [-1.524, 8.863, 8.158], [-3.082, 2.707, 8.151], [0.026, 2.803, 8.209], [-4.515, 8.809, 8.277], [-3.008, 10.984, 8.884], [1.605, 4.853, 8.872], [-4.594, 4.832, 8.858], [-1.561, 4.791, 8.912], [-4.506, 6.678, 9.0], [-0.016, 8.929, 9.521], [-2.999, 9.185, 9.678], [1.553, 3.083, 9.671], [-1.484, 2.972, 9.73], [-0.046, 7.063, 9.944], [-5.961, 7.256, 10.015], [3.13, 7.181, 10.03], [-3.095, 7.188, 10.08], [-7.473, 6.175, 10.204], [1.562, 6.195, 10.152], [-1.593, 6.08, 10.255], [-1.474, 9.264, 10.808], [-3.122, 3.228, 10.755], [-4.487, 9.425, 10.974], [0.078, 3.292, 10.871], [-4.774, 4.811, 11.711], [-7.024, 5.75, 11.962], [1.503, 5.939, 11.96], [-1.825, 5.822, 12.071], [-6.13, 7.878, 12.336], [-2.793, 7.93, 12.349], [3.25, 4.956, 12.798], [1.309, 8.122, 12.623], [-0.091, 4.599, 12.736], [-4.454, 6.598, 13.196], [-4.428, 3.706, 13.732], [-5.938, 5.618, 14.665], [-2.816, 5.236, 14.152], [-0.982, 2.209, 15.052], [-5.836, 9.52, 15.173], [-5.951, 4.618, 17.646], [-0.23, 5.341, 16.25], [0.953, 1.933, 17.923], [2.924, 5.697, 17.128], [-4.281, 2.504, 15.662], [-3.222, 8.289, 16.44], [-5.195, 5.511, 20.616], [-1.643, 1.583, 20.073], [0.164, 4.961, 20.31], [-0.297, 8.317, 19.495], [-3.486, 7.96, 19.531], [-2.713, 4.895, 18.181]]}}], "notes_on_the_results": {"notes": ["in cell 1 one or more of the contact's atoms have at least four O neighbours, as in their oxide, which the mixed layer's thickness can miss; the barrier is that of this reacted interface", "in cell 1 the two interfaces together hold much more O than the semiconductor's formula gives, as the search could add and remove atoms; a real contact with less O to draw on could have another barrier", "at electron barriers under 0.31 eV the Fermi level is inside r²SCAN's own conduction band, whose electrons may hold the barrier up", "in its cell the two crystals have mixed, so the interface isn't abrupt: the barrier there is that of the mixed layer found, and not of the contact's own crystal and face, and the interface energy includes the heat of that reaction, as far as this thin cell and short search let it go", "the search could add or remove atoms at the chemical potentials given, as if from a reservoir, and the interface energy includes what that gained; had the two crystals been their only source, with pure elements left over, the same cells would give −1.23 J/m², or less if those elements reacted in turn", "in cell 1 the thin contact has sheared, changed its structure or lost its order, as most atoms in its middle have left its crystal's sites, and the interface energy includes what that gained", "the valence edge is the highest level on the k-mesh, without spin–orbit coupling, so the gap and the hole barrier may be a little over this method's converged values"]}, "run_times": ["structure search with the learned potential PET-MAD (201 atoms): 1,188 s on 16 vCPUs (AMD EPYC).", "r²SCAN relaxation (201 atoms): 969 s on 16 vCPUs (Intel Xeon).", "r²SCAN single point (201 atoms): 1,779 s on 16 vCPUs (Intel Xeon)."]}